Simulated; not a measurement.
{"formula": "Ba3ZnTiWO9", "space_group": "P6_3mc", "property": "lattice thermal conductivity", "of": {"temperature_K": 300}, "method": {"name": "the phonons' Boltzmann equation with three-phonon, four-phonon and isotope scattering, and wave-like tunnelling between branches, on forces from r²SCAN", "program": "The DFT code, phono3py 4.13 and FourPhonon 1.3, with our own scripts for the force constants", "known_error": "In our test of r²SCAN near 300 K on 44 crystals that are bonded in three dimensions, it lay typically 13% above single crystals' measured values and 50% above polycrystals', and one in ten was off by a factor of 2."}, "notes": ["The crystal is taken as perfectly ordered, and any mixing of its elements on one kind of site, as in a solid solution, would usually lower the conductivity, and greatly if their masses differ widely.", "The conductivity is a mean over directions, for the perfect lattice as it is at 0 K, whether or not that survives to this temperature.", "The force constants were fitted to the forces in 48 randomly displaced supercells, with Born charges found by perturbation theory with r²SCAN.", "The strongest bonds set the cubic forces' share, which says little of a loosely held atom.", "The carriers' medians are weighted by the heat that each mode carries, and that of the free path needn't be the product of the other two. These medians follow whichever modes still carry the heat, so more scattering can raise them.", "Branches are counted from the lowest at each wavevector.", "The phonons' mesh has 147 wavevectors, and a listed mode's share of the heat is that of all its equivalent wavevectors together. The modes nearest Γ also stand for the longer waves that the mesh misses, so their shares, and those of the lowest frequencies, depend on the mesh.", "Tunnelling between branches is in the conductivity, and is left out of the shares of the heat and of the medians.", "An element's sites are numbered in the order in which the structure lists them.", "Wavevectors q are in the reciprocal axes of the conventional cell.", "The values leave out spin–orbit coupling.", "The remaining notes are on the crystal's structure and ground state.", "In a wide-gap oxide of Ti, V, Nb, Ta, Mo or W, the gap in r²SCAN is typically 0 to 15% below the measured edge of absorption, by our tests."], "structure": {"cell": {"a": 5.81, "c": 14.192}, "sites": [["Ba", "2a", 0, 0, 0], ["Ba", "2b", "1/3", "2/3", 0.1476], ["Ba", "2b", "1/3", "2/3", 0.8382], ["Zn", "2a", 0, 0, 0.2413], ["Ti", "2b", "1/3", "2/3", 0.6022], ["W", "2b", "1/3", "2/3", 0.4017], ["O", "6c", 0.1717, 0.8283, 0.662], ["O", "6c", 0.1741, 0.8259, 0.3329], ["O", "6c", 0.4823, 0.5177, 0.4925]], "relaxed_in": "r²SCAN", "starting_structure": "a calculated one from the Materials Project"}, "values": {"conductivity_W_per_m_K": 2.3, "conductivity_by_axis_W_per_m_K": {"a": 2.2, "b": 2.2, "c": 2.5}, "isotopically_pure_conductivity_W_per_m_K": 2.3, "conductivity_in_100_nm_grains_W_per_m_K": 2.0, "conductivity_by_axis_within_one_100_nm_grain_W_per_m_K": {"a": 1.9, "b": 1.9, "c": 2.1}, "frequency_below_which_heat_is_carried_in_100_nm_grains_cm-1": {"50%": 60, "90%": 245}, "percent_of_heat_by_the_lowest_three_branches_in_100_nm_grains": 41, "lattice_thermal_diffusivity_mm2_per_s": 0.96, "isochoric_heat_capacity_MJ_per_m3_K": 2.42, "heat_carriers": {"median_free_path_nm": 13, "median_speed_km_per_s": 2.3, "median_lifetime_ps": 5.7, "percent_of_heat_capacity_that_carries_half_the_heat": 0.99}, "frequency_below_which_heat_is_carried_cm-1": {"50%": 57, "90%": 222}, "percent_of_heat_by_frequency_cm-1": {"0 to 50": 43, "50 to 100": 31, "100 to 150": 7, "150 to 200": 7, "200 to 250": 3, "250 to 300": 2, "300 to 350": 2, "over 350": 5}, "percent_of_heat_by_branch": {"1": 14, "2": 19, "3": 12, "4": 5, "5": 16, "6": 1, "7 to 90": 34}, "modes_that_carry_the_most_heat": [{"branch": 3, "at": "q = (1/7, 0, 0)", "equivalent_wavevectors": 6, "frequency_cm-1": 50, "speed_km_per_s": 4.8, "lifetime_ps": 8.6, "percent_of_heat": 8.4}, {"branch": 5, "at": "q = (1/7, 0, 1/3)", "equivalent_wavevectors": 12, "frequency_cm-1": 60, "speed_km_per_s": 4.2, "lifetime_ps": 6.4, "percent_of_heat": 7.9}, {"branch": 2, "at": "q = (1/7, 0, 1/3)", "equivalent_wavevectors": 12, "frequency_cm-1": 39, "speed_km_per_s": 2.9, "lifetime_ps": 12, "percent_of_heat": 7.1}, {"branch": 5, "at": "q = (0, 0, 1/3)", "equivalent_wavevectors": 2, "frequency_cm-1": 46, "speed_km_per_s": 5.5, "lifetime_ps": 16, "percent_of_heat": 6.6}, {"branch": 1, "at": "q = (1/7, 0, 0)", "equivalent_wavevectors": 6, "frequency_cm-1": 23, "speed_km_per_s": 2.3, "lifetime_ps": 17, "percent_of_heat": 3.7}, {"branch": 1, "at": "q = (1/7, 0, 1/3)", "equivalent_wavevectors": 12, "frequency_cm-1": 32, "speed_km_per_s": 2.5, "lifetime_ps": 8.3, "percent_of_heat": 3.6}, {"branch": 2, "at": "q = (1/7, 0, 0)", "equivalent_wavevectors": 6, "frequency_cm-1": 26, "speed_km_per_s": 2.6, "lifetime_ps": 11, "percent_of_heat": 3.1}, {"branch": 4, "at": "q = (1/7, 0, 1/3)", "equivalent_wavevectors": 12, "frequency_cm-1": 52, "speed_km_per_s": 2.5, "lifetime_ps": 7.1, "percent_of_heat": 2.2}], "heat_capacity_weighted_anharmonic_linewidth_percent_of_frequency": 3.0, "cubic_forces_at_classical_thermal_displacements_percent_of_harmonic": 16, "four_phonon_percent_of_heat_carrying_phonons_scattering": 9, "tunnelling_percent_of_conductivity": 21}, "ground_state": {"method": "r²SCAN", "program": "dft", "energy_above_hull_meV_per_atom": 9, "magnetic_order": "none"}, "notes_on_the_results": {"notes": ["The conductivity would be 8% higher without four-phonon scattering, and unchanged in the relaxation-time approximation.", "Our own correction for the longest sound waves, which phono3py's mesh samples poorly, gives 13% of the conductivity.", "The grains' walls are taken to scatter every phonon. The conductivity in grains includes 0.49 W/(m K) of tunnelling, which was calculated again with the walls' scattering added to the modes' widths. The values by axis within one grain include tunnelling.", "Tunnelling isn't calculated again for the mean values without four-phonon scattering and with one isotope of each element, but is held at 0.49 W/(m K).", "By the fitted force constants, the lowest optical mode at Γ is 46 cm⁻¹, moving the atoms mostly perpendicular to c, with 52% of its kinetic energy on Ba (24% on Ba1 and 19% on Ba3), 29% on W and 16% on O; and the lowest mode of the waves that double the cell, at A, is 27 cm⁻¹, moving the atoms mostly perpendicular to c, with 50% of its kinetic energy on Ba (17% on Ba1 and 17% on Ba3), 22% on W and 16% on O. Under 40 cm⁻¹ the fit can be off by tens of cm⁻¹, and can hide a weak instability. A mode can be low because its atoms are heavy, so these shares needn't show which atom is held most loosely.", "A separate calculation of its harmonic spectrum, by frozen waves, found no imaginary mode at its own wavevectors."]}, "run_times": {"this_property": ["Drawing of randomly displaced supercells: 3 s on 4 vCPUs (AMD EPYC).", "r²SCAN single point, 52 runs: from 10 s (90 atoms, 3 k-points) to 50 s (150 atoms, 6 k-points) on 16 vCPUs (AMD EPYC), summing to 20 min.", "r²SCAN DFPT permittivity and Born charges with their ground state (30 atoms, 32 k-points, further k-points of its own for the field's response): 34 s on 16 vCPUs (AMD EPYC).", "phono3py and FourPhonon, phonon Boltzmann transport with three-phonon scattering and randomly sampled four-phonon processes, after a fit of force constants to given forces (30 atoms, 147 three-phonon q-points): 3.1 min on 16 vCPUs (Intel Xeon).", "Together these used 6.3 vCPU-hours."]}}